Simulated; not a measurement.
{"formula": "Y10In3Bi3", "space_group": "P-62m", "property": "a calculation that gave no result", "of": {"calculation": "the spins' linear response", "settings": {"transition": "Curie", "functional": "r2SCAN"}}, "method": {"name": "the spins' linear response, for the crystal as relaxed in r²SCAN", "program": "dft"}, "caution": "The crystal's structure or ground state is in some doubt; see the notes after the results.", "structure": {"cell": {"a": 9.032, "c": 6.636}, "sites": [["Y", "3f", 0.2385, 0, 0], ["Y", "3g", 0.762, 0, 0.5], ["Y", "4h", "1/3", "2/3", 0.2425], ["In", "3f", 0.6064, 0, 0], ["Bi", "3g", 0.3951, 0, 0.5]], "relaxed_in": "r²SCAN", "starting_structure": "a calculated one from the Alexandria database"}, "ground_state": {"method": "r²SCAN", "program": "dft", "energy_above_hull_meV_per_atom": 0, "magnetic_order": "ferromagnetic", "kind_of_order_is_decided_in_this_method": false}, "notes_on_the_results": {"notes": ["The calculation in r²SCAN gave no ordering temperature. In this calculation the moments die, so there is nothing to couple.", "The remaining notes are on the crystal's structure and ground state.", "The magnetic order is undecided, since the lowest states are too close to rank with confidence. DFT often gives a metal weak moments that the real one lacks, so this one's may not be real."]}, "run_times": {"this_calculation": ["r²SCAN single point (16 atoms, 36 k-points, spin-polarised, light settings): 45 s on 4 vCPUs (AMD EPYC)."]}}